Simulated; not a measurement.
{"formula": "CuAl2", "space_group": "Fm-3m", "property": "Bader charges", "method": {"name": "r²SCAN, with Bader's analysis of the density", "program": "our DFT code", "known_error": "In our tests on over 100 crystals, our DFT code's and VASP's mean charges of an element differed by 0.01 e in the median, and by about 0.3 e at most, in perchlorates, where our DFT code's match a calculation with all the electrons."}, "notes": ["A Bader charge is not an oxidation state: in a salt it's usually smaller, and in an alloy it also counts how the atoms share the space.", "Our own script averages the atoms' charges, and gives any maximum of the density on a bond between two like atoms of a non-metal or metalloid to those atoms.", "Electrons between the atoms, as in an electride, count as an atom's unless the density has a maximum there."], "caution": "The crystal's structure or ground state is in some doubt; see the notes after the results.", "values": {"mean_charges_e": {"Cu": -3.08, "Al": 1.54}, "mean_basin_volumes_Å3": {"Cu": 28.4, "Al": 9.4}}, "structure": {"cell": {"a": 5.735}, "sites": [["Cu", "4a", 0, 0, 0], ["Al", "8c", 0.25, 0.25, 0.25]], "relaxed_in": "r²SCAN", "starting_structure": "a calculated one from the Materials Project"}, "ground_state": {"method": "r²SCAN", "program": "our DFT code", "energy_above_hull_meV_per_atom": 0, "magnetic_order": "none"}, "notes_on_the_results": {"notes": ["The remaining notes are on the crystal's structure and ground state.", "Learned potentials relaxed some other structures of this formula and put them higher, and DFT didn't calculate them, so one may still be lower."]}, "run_times": {"this_property": ["Our DFT code, r²SCAN single point with Bader charges (3 atoms, 16×16×16 k-mesh): 5 s on 4 vCPUs (AMD EPYC)."]}}